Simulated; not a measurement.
{"molecule": "InEtCl", "what": "The cross section and rate for the ionisation of chloro(ethyl)indium by electrons, with its polarisability, in the gas", "formula": "C2H5ClIn", "ligands": {"Et": "ethyl"}, "about": "Each species is calculated as one molecule in vacuum, in its lowest form found. Molecules are chosen to fill series, and some have never been made.", "series": ["The ions of MEtCl, in the gas", "The ions of InClX, in the gas", "The ions of InEtX, in the gas", "The ions of InEtₙCl, in the gas", "The ions of InEt₂₋ₙClₙ, in the gas", "The ions of InEtClₙ, in the gas"], "method": {"structure": "The lowest form found of the neutral, a doublet, from starts that the learned potential OrbMol-v2 proposed. It was relaxed in ωB97X-D3(BJ), in PySCF.", "cross_section": "The binary-encounter-Bethe (BEB) model of Kim and Rudd (Phys. Rev. A 50, 3954), a formula with no fitted constant, on the binding and kinetic energies of Hartree–Fock orbitals from PySCF 2.15.1. Those are in def2-TZVP. The level with the largest share (98%) of the orbital that ωB97X-D3(BJ)'s ion lacks is moved to ωB97M-V's vertical ionisation energy, as is any that lies above that, and the others keep Hartree–Fock's energies, which are often too deep. The rates depend strongly on those levels, so they're rougher than the peak. It's the total over all the ions that a collision gives, but leaves out excitation followed by autoionisation. Orbitals of like energies are listed together. Atoms beyond Ne have that basis uncontracted, and SBKJC core potentials, after Huo and Kim (Chem. Phys. Lett. 319, 576). Ionisation from those cores is left out.", "on_G₀W₀'s_levels": "The same sum, on ωB97X-D3(BJ)'s orbitals in that basis, with their binding energies from PySCF's G₀W₀ (density-fitted, by analytic continuation), and with no level moved. Each estimates a band of the photoelectron spectrum, without spin–orbit coupling, though beyond about 20 eV a real band often breaks up into satellites. Levels that DFT puts deeper than 40 eV only keep DFT's energies, and are marked so. A level's make-up is Löwdin's, in the free atoms' orbitals. Each spin has levels of its own, which only roughly stand for the ion's multiplets.", "dipole_and_polarisability": "ωB97M-V without its VV10 term, in PySCF, with all electrons in x2c-TZVPPall and diffuse functions. The polarisability is the electronic part alone, from the dipole in small static fields."}, "checks_against_measurements": ["On 13 measured peak cross sections of main-group molecules (etchants, CO2 and halides of Si, Ga, Ge and Sn), BEB on Hartree–Fock's levels is off by a mean of 1.54 Å² (20.6%), and it misses the limits that were set beforehand (20% in values, 50% in their differences, and 85% of those with the right sign). Its mean signed error is -9.8%, and its largest is 3.71 Å². Its differences between related molecules are 38% off, and 10 of the 11 that are clearly not zero have the right sign. On those 13, BEB on G₀W₀'s levels is off by 22.7%, and misses the limits too. On 7 more (alcohols, oxides of nitrogen and C2H2), which are too few to judge, the two are off by 12.5% and 20.6%, or 16.1% and 19.5% with a rough value for SiMe4.", "The rates, and the cross sections away from the peak, aren't checked.", "On 240 measured photoelectron bands up to 20 eV, of 50 small closed-shell molecules with no metal (matched in order), G₀W₀ is off by a mean of 0.24 eV (1.6%) and at most 1.0 eV, which passes the limit of 3% that was set beforehand. On 58 measured first bands of closed shells, many with heavy atoms, G₀W₀ is off by a mean of 0.15 eV (1.3%) and at most 0.5 eV, which passes the limit of 3% that was set beforehand. Radicals' aren't checked.", "On 16 measured polarisabilities (of hydrides, halides, three metallocenes and OsO4), ωB97M-V is off by a mean of 0.31 Å³ (3.6%), which passes the limit of 6% that was set beforehand, as do its trends. It had no case like this one, so this counts as unchecked."], "vertical_ionisation_energy_eV": {"ωB97M-V": 7.75, "PBE0-D3(BJ)": 7.72, "r²SCAN-D4": 7.73, "B2GP-PLYP-D3(BJ)": 7.7, "CCSD(T)": 7.72}, "Hartree–Fock_orbitals_[binding_eV,kinetic_eV,electrons]": [[8.2, 22.7, 1, "moved to the ionisation energy"], [9.7, 25.9, 1], [11.3, 28.4, 1], [11.6, 22.8, 4], [13.3, 23.6, 1], [13.8, 28.1, 2], [13.9, 22.9, 1], [14.5, 32.2, 2], [15.8, 24.6, 1], [16.2, 24.6, 1], [16.8, 24.5, 2], [22.5, 34.4, 1], [23.0, 35.9, 1], [27.0, 62.9, 2], [27.5, 57.5, 1], [27.7, 71.2, 1], [28.2, 122.1, 6], [28.4, 98.5, 1], [28.9, 79.8, 2], [29.1, 73.9, 1], [97.7, 89.6, 6], [145.0, 59.7, 2], [305.7, 435.9, 4]], "BEB_cross_section_Å²": {"8 eV": 0.0357, "10 eV": 0.361, "12 eV": 0.927, "15 eV": 2.5, "20 eV": 5.45, "30 eV": 9.27, "50 eV": 12.4, "70 eV": 13.0, "100 eV": 12.6, "200 eV": 9.98, "500 eV": 5.93, "1000 eV": 3.63}, "its_peak": {"eV": 71, "Å²": 13.0}, "BEB_rate_coefficient_for_Maxwellian_electrons_m³_per_s": {"kT = 2 eV": {"value": 5.6e-16, "with_the_methods'_highest_and_lowest_ionisation_energies": [5.6e-16, 5.7e-16]}, "kT = 3 eV": {"value": 3.7e-15, "with_the_methods'_highest_and_lowest_ionisation_energies": [3.7e-15, 3.7e-15]}, "kT = 5 eV": {"value": 2.1e-14, "with_the_methods'_highest_and_lowest_ionisation_energies": [2.1e-14, 2.1e-14]}, "kT = 10 eV": {"value": 9.7e-14, "with_the_methods'_highest_and_lowest_ionisation_energies": [9.7e-14, 9.8e-14]}}, "on_G₀W₀'s_levels": {"G₀W₀_levels_[binding_eV,kinetic_eV,electrons,make-up]": [[7.9, 25.8, 1, "30% In 5s, 26% In 5p"], [9.8, 27.6, 1, "35% C 2p, 33% Cl 3p"], [10.6, 28.0, 1, "54% Cl 3p, 26% C 2p"], [10.8, 23.2, 4, "90% Cl 3p"], [12.8, 24.3, 1, "48% Cl 3p, 25% In 5s"], [13.0, 28.7, 2, "52% C 2p, 46% H 1s"], [13.2, 24.8, 1, "33% Cl 3p, 24% C 2p"], [13.5, 32.4, 2, "72% C 2p"], [14.9, 24.5, 2, "60% C 2p, 22% H 1s"], [15.6, 25.1, 2, "64% C 2p, 30% H 1s"], [20.4, 36.7, 2, "38% C 2s, 36% H 1s"], [23.3, 78.8, 2, "55% In 4d, 34% Cl 3s"], [24.2, 93.5, 2, "68% In 4d"], [24.7, 56.2, 2, "50% Cl 3s, 42% In 4d"], [24.7, 119.8, 6, "98% In 4d"], [24.8, 64.4, 2, "39% C 2s, 36% In 4d"], [85.3, 89.9, 6, "100% In 4p", "DFT's"], [128.5, 60.5, 2, "99% In 4s", "DFT's"], [279.8, 435.5, 4, "99% C 1s", "DFT's"]], "BEB_cross_section_Å²": {"8 eV": 0.0136, "10 eV": 0.299, "12 eV": 1.09, "15 eV": 2.96, "20 eV": 6.23, "30 eV": 10.5, "50 eV": 13.9, "70 eV": 14.4, "100 eV": 13.9, "200 eV": 11.0, "500 eV": 6.51, "1000 eV": 3.97}, "its_peak": {"eV": 70, "Å²": 14.4}, "BEB_rate_coefficient_for_Maxwellian_electrons_m³_per_s": {"kT = 2 eV": 6e-16, "kT = 3 eV": 4.1e-15, "kT = 5 eV": 2.3e-14, "kT = 10 eV": 1.1e-13}, "agreement": "Its first level, at 7.89 eV, is 2% above ωB97M-V's vertical ionisation energy. Its peak is 11% above that on Hartree–Fock's levels, and its rate at kT = 3 eV is 12% above theirs."}, "in_ωB97M-V": {"dipole_moment_D": 3.57, "mean_polarisability_Å³": 13.1}, "atoms_in_ωB97X-D3(BJ)_Å": "In 0.000 0.000 0.000; C 0.215 1.366 -2.772; C -0.602 1.533 -1.499; H -0.068 2.125 -3.511; H 1.286 1.466 -2.583; H 0.061 0.386 -3.228; H -1.674 1.398 -1.652; H -0.443 2.496 -1.008; Cl 1.849 -1.264 -0.794", "run_times": ["ωB97X-D3(BJ) relaxations of a neutral species, with its vibrations, and its single points in four functionals and with spin–orbit coupling, and its ions at that structure, its Hartree–Fock orbitals and its dipole in small fields, in PySCF (9 atoms): 630 s on 4 vCPUs (Intel Xeon).", "ωB97X-D3(BJ) single points of a neutral and its cation, with the neutral's Hartree–Fock orbitals and G0W0 levels, in PySCF (9 atoms): 61 s on 4 vCPUs (AMD EPYC)."]}